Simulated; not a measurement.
{"fragment": "N2H4", "formula": "H4N2", "covered_by": "Cl*, 10 in the cell, or 8.9 a nm²", "face": "Mo(110)", "about": "Part of a network of reactions for the thermal atomic layer deposition of Mo on itself. The slab was cut from the crystal at rev-vdW-DF2's lattice (a = 3.149 Å), and is 6.7 Å thick, with its lowest 50% of atoms held. In rev-vdW-DF2's tests of this slab with Cl, CO and an adatom, a finer k-mesh than the energies' moved an energy of adsorption by up to 0.03 eV (1.5%), a wider cell (where the site was the same) by 0.02 eV (0.8%), and more held layers by 0.02 eV (0.9%), where the percentages are of those energies' mean size. ", "method": "Plane-wave PAW DFT in our DFT code. rev-vdW-DF2 made the structures and vibrations, from starts that learned potentials proposed, and r²SCAN+rVV10, optB88-vdW and RPBE are single points on those structures. optB88-vdW is close kin to rev-vdW-DF2, so their agreement shows little. RPBE has no dispersion, so it binds large fragments too weakly, to the slab and to each other. A star marks what is adsorbed. Energies are electronic, with no zero-point energy unless they say so. PET-MAD ran with D3 dispersion. The slab is Mo64, with its lowest 32 atoms held, in a cell of 1.12 nm² by 22.5 Å, with a dipole correction. Its k-mesh is 2×2 shifted for structures and 3×3 for energies, which are extrapolated from a Gaussian smearing of 0.2 eV. Each energy had a search for lower electronic states. rev-vdW-DF2's also tested for a magnet, and the other methods have spin only where it found one. In a bond or a structure the slab's atoms are marked (s) and the layer's (l), and z is from the slab's highest atom under the layer alone. Atoms count as bonded within 1.22 times the sum of their covalent radii plus 0.1 Å, and hollows of different stacking aren't told apart. Wavenumbers are with the slab held still, so by the reduced mass the stretch of a bond to one of its atoms is too low, by up to about half where that atom is much the lighter. The layer is held still too, so the stretch of a heavy atom's bond to one of its light atoms can be several times too low. The layer's copies are spectators, and whatever the equation names is added to them. Every structure has that same count, which stay whole on the slab but are arranged anew, and its energy is taken against the layer alone, as its own search arranged it, which needn't be the lowest way. What is added can squeeze the spectators into the rest of a small cell, which can cost more than on a wide face at this coverage. Only a metal atom that is added, bare or in a complex, may bond to spectators, and not if one of its ligands is their like. Any other bond to one counts as another species, and so as another step. Whether such a layer would form, or last at a process's temperature, isn't tested here.", "the_layer_alone_in_rev-vdW-DF2": {"copies_by_their_bonds": {"Cl to 3 Mo": 10}}, "known_errors": ["Against 9 binding energies of H, O and small molecules on Ru, Rh and Ir, derived from measurements, the mean absolute error was 0.33 eV (29% of the mean size) in rev-vdW-DF2, 0.49 (43%) in r²SCAN+rVV10, 0.33 (29%) in optB88-vdW and 0.29 (25%) in RPBE. In rev-vdW-DF2, all of them were too strong. RPBE's error is mostly that of NH₃ and two alkanes, which it binds too weakly or not at all. In rev-vdW-DF2, 7 differences between them of over 0.2 eV (0.61 on average) were 25% off, and 100% had the right sign. So rev-vdW-DF2 missed our pass mark (0.2 eV and 25%, with differences under 50% off and 85% right in sign). Trends between faces are barely tested. No measured case had a halogen, a precursor or a large ligand, or was on Mo or a compound.", "That check is of clean faces. Among spectators only two values were checked, water's binding among O on Ru and CO's barrier to burning among O on Rh (with 0.44 of a layer, against the measured 0.5), and the mean absolute error was 0.18 eV (20% of the mean size) in rev-vdW-DF2, 0.33 (37%) in r²SCAN+rVV10, 0.18 (21%) in optB88-vdW and 0.27 (30%) in RPBE. These are too few for a pass.", "A lower arrangement may exist. A fragment that is no step's reactant has seldom had such a start.", "Of 161 random states and tops on covered faces, a search twice as long from another seed found one lower by over 0.1 eV for 29 (18%), by 1.12 eV at most, and only a higher one for 25. It found one for 1 of the 2 that had none.", "In 14 random cases with no spin in the narrower cells, VASP's r²SCAN+rVV10 gave the saddles' heights over their two ends within 0.008 eV of this program's on average (1.0% of their mean size), and 0.04 eV at worst."], "search": "The learned potential PET-MAD relaxed 72 starts, and then 32 changes to the lowest. Another learned potential relaxed the lowest again. DFT relaxed 5 of the proposed structures.", "reaction": "N2H4(g) → N2H4*", "its_energy_eV": {"covered": {"rev-vdW-DF2": -0.45, "r²SCAN+rVV10": -0.48, "optB88-vdW": -0.49, "RPBE": 0.76, "range": "1.25 eV, 229% of their mean size (0.04 eV without RPBE)", "signs": "differ, but only by RPBE's"}, "clean": {"rev-vdW-DF2": -1.73, "r²SCAN+rVV10": -1.88, "optB88-vdW": -1.71, "RPBE": -0.91}}, "rise_from_the_clean_face_eV": {"rev-vdW-DF2": 1.28, "r²SCAN+rVV10": 1.4, "optB88-vdW": 1.22, "RPBE": 1.67, "range": "0.45 eV, 32% of their mean size (0.18 eV without RPBE)", "signs": "agree"}, "in_rev-vdW-DF2": {"bonded": "N to 1 Mo (×2)", "bonded_on_the_clean_face": "N to 1 Mo (×2)", "bonds_to_the_slab_Å": {"N1–Mo(s)": [2.32], "N4–Mo(s)": [2.2]}, "own_bonds_Å": {"N1–H2": 1.03, "N1–H3": 1.03, "N1–N4": 1.45, "N4–H5": 1.03, "N4–H6": 1.03}, "bader_charge_e": 0.15, "bader_charges_e": {"N1": -0.74, "H2": 0.4, "H3": 0.41, "N4": -0.76, "H5": 0.41, "H6": 0.43}, "work_function_eV": {"the_layer_alone": 4.63, "with_it": 4.47}, "wavenumbers_cm-1": "189 247 328 339 438 561 615 963 1139 1171 1200 1364 1461 1505 3177 3224 3288 3331", "to_the_nearest_spectators_Å": ["H6–Cl(l) 2.13", "H5–Cl(l) 2.16", "H6–Cl(l) 2.46"], "structure_Å": "N1 0.00 0.00 2.00; H2 0.75 0.50 2.51; H3 -0.87 0.03 2.56; N4 0.37 -1.40 1.88; H5 1.28 -1.55 2.34; H6 -0.38 -1.95 2.33; Mo(s) -0.55 0.88 -0.06; Mo(s) 0.36 -1.61 -0.31; Cl(l) -2.50 -1.75 2.28; Cl(l) 3.07 -0.42 1.93; Cl(l) 0.13 -4.33 1.94"}, "run_times": ["a search for a fragment's layers with the learned potential PET-MAD (80 atoms): 1,005 s on 16 vCPUs (AMD EPYC).", "anneals by molecular dynamics, and relaxations with a learned potential, and not DFT (74 atoms): 76 s on one shared H100.", "relaxations with a learned potential, and not DFT, 2 runs (74 to 80 atoms): 2 to 3 s each on one shared H100.", "rev-vdW-DF2 relaxation of a slab in our DFT code, 10 runs (74 to 80 atoms): 46 to 231 s each on 16 vCPUs (AMD EPYC, Intel Xeon).", "rev-vdW-DF2 single point on a slab in our DFT code, with a search for lower electronic states, 3 runs (74 to 80 atoms): 24 to 1,633 s each on 16 vCPUs (AMD EPYC, Intel Xeon).", "a search for a fragment's poses with the learned potential PET-MAD (70 atoms): 176 s on 16 vCPUs (AMD EPYC).", "a search for a fragment's poses among spectators with the learned potential PET-MAD (80 atoms): 340 s on 16 vCPUs (Intel Xeon).", "r²SCAN+rVV10 single point on a slab in our DFT code, with a search for lower electronic states, 2 runs (74 to 80 atoms): 142 to 240 s each on 16 vCPUs (AMD EPYC, Intel Xeon).", "optB88-vdW single point on a slab in our DFT code, with a search for lower electronic states, 2 runs (74 to 80 atoms): 40 to 114 s each on 16 vCPUs (AMD EPYC, Intel Xeon).", "RPBE single point on a slab in our DFT code, with a search for lower electronic states, 2 runs (74 to 80 atoms): 28 to 53 s each on 16 vCPUs (AMD EPYC, Intel Xeon).", "rev-vdW-DF2 force constants of an adsorbate by finite differences in our DFT code (80 atoms): 955 s on 16 vCPUs (Intel Xeon)."]}